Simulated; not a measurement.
{"formula": "Ag2Ta4O11", "space_group": "R-3c", "property": "point defect", "of": {"defect": "Ni on Ta's site", "site": ["Ta", "6b", 0, 0, 0]}, "method": {"name": "DD-RSH-CAM supercell at one k-point, with the atoms held where r²SCAN left them after a search in PBEsol, and corrected for its size", "program": "VASP 6.6.1, with our DFT code for the band gap and the permittivities, and pydefect 0.10.1 for the correction", "known_error": "Only four levels of V to Ni in semiconductors were checked, which were 0.5 eV from measured ones on average and up to 1.2."}, "notes": ["VASP then ran DD-RSH-CAM on six of the defect's structures and on the perfect cell, with the atoms held. Those are the states that were stable in r²SCAN or might become so, with any other spin that lay lowest in PBEsol but that neither of the two could hold, and the hybrid hasn't tested any other charge. The valence-band top is the perfect cell's highest level, moved by r²SCAN's step from its k-point to the true top, and the gap of 5.1 eV is DD-RSH-CAM's by our DFT code. These values leave out spin–orbit coupling, which narrows the ground state's gap by 0.04 eV. DD-RSH-CAM's share of exact exchange falls from 100% at short range to 18% at long range, which is the inverse of the crystal's electronic permittivity, and is half way between at 0.3 Å. Where a band edge is made of d levels whose shell isn't full, DD-RSH-CAM's gap can be far too wide: by 1 to 3 eV in the monoxides from MnO to NiO (Liu et al., 2020, J. Phys.: Condens. Matter 32, 015502). In our tests it is 0.7 eV too wide in TiO₂, whose shell is empty, and in LiCoO₂, whose cobalt has no moment, it is 6.5 eV where HSE06 gives 4.2.", "Only the nearest neighbours are listed, so longer bonds may be left out.", "The remaining notes are on the crystal's structure and ground state.", "r²SCAN puts Cu's and Ag's filled d levels too high, so such a compound's gap is typically 0.8 to 1.5 eV too narrow, and can close."], "caution": "Some of these results are doubtful; see the notes after them.", "structure": {"cell": {"a": 6.213, "c": 36.957}, "sites": [["Ag", "12c", 0, 0, 0.1707], ["Ta", "6b", 0, 0, 0], ["Ta", "18e", 0.3635, 0, 0.25], ["O", "12c", 0, 0, 0.0932], ["O", "18e", 0.752, 0, 0.25], ["O", "36f", 0.0347, 0.2768, 0.531]], "relaxed_in": "r²SCAN", "starting_structure": "a calculated one from the Materials Project"}, "values": {"host_band_gap_eV": 5.1, "stable_charges": [0, -3], "transition_levels": [{"charges": "0/-3", "above_valence_band_eV": 0.9, "below_conduction_band_eV": 4.2}]}, "ground_state": {"method": "r²SCAN", "program": "our DFT code", "energy_above_hull_meV_per_atom": 0, "magnetic_order": "none"}, "notes_on_the_results": {"notes": ["Charges from +1 to −4 were calculated, in a supercell of 102 atoms whose images lie 10.8 Å apart. There, at one mean-value k-point, away from Γ, VASP relaxed 25 defect structures with PBEsol, and then, with r²SCAN, the best at each charge that the defect held. A relaxation stops, often at its first step in the second functional, once it is predicted to gain under 4 meV more in the first or 8 meV in the second, and that gain is counted. One that runs out of steps may have up to 50 meV left. The size correction (after Kumagai and Oba) uses a static permittivity of 59 to 107 by axis. Of two sites it is on the one that is lowest at a charge of −3, by 0.04 eV in PBEsol. Its other charges were started only there, and on another site its levels may differ.", "As the Fermi level rises through the gap, the defect's charge goes from 0 to −3. (0/−3) lies 0.90 eV above the valence-band top and 4.20 eV below the conduction-band bottom. It takes more than one electron at once (negative U), and there the charge −1 lies 0.78 eV higher and −2 lies 0.12 eV higher. No positive state was found to be stable in the gap.", "Counting from the valence-band top, the study from r²SCAN's energies, in HSE06's gap of 4.1 eV, has (+1/0) at 0.79 eV; (0/−1) at 0.93 eV; (−1/−2) at 1.44 eV; (−2/−3) at 1.53 eV. That puts (+1/0) 3.34 eV, (0/−1) 3.20 eV, (−1/−2) 2.69 eV and (−2/−3) 2.60 eV below HSE06's conduction-band bottom.", "At a charge of −3, with two unpaired electrons and 92% of the atoms' spin on one Ni, it has 6 O at 2.05 Å, where Ta had 6 O at 1.99 Å. At a charge of 0, with one unpaired electron and 49% of the atoms' spin on one Ni and one O, it has 6 O at 1.88 to 1.91 Å, where Ta had 6 O at 1.99 Å.", "At a charge of 0, DD-RSH-CAM leaves a force of 1.5 eV/Å, net of any in the perfect cell, on an atom, so that state might gain up to some tenths of an eV by relaxing.", "Where Ni has a partly filled d or f shell, its levels are less sure, since its structures and spins come from semilocal functionals, and a hybrid too can misplace such a shell. Not every starting structure settled in the search for a distortion that traps a hole at a charge of −1, so a lower state at a charge of 0 may have been missed."]}, "run_times": {"this_property": ["Our DFT code, r²SCAN DFPT permittivity and Born charges with their ground state (34 atoms, 49 k-points, further k-points of its own for the field's response): 48 s on 16 vCPUs (AMD EPYC).", "Our DFT code, RPA@r²SCAN dielectric matrix at one q-point with its ground state (34 atoms, 4 k-points, 1,718 empty bands, 150 eV screening cutoff): 69 s on 16 vCPUs (AMD EPYC).", "Our DFT code, DD-RSH-CAM single point (34 atoms, 32 k-points): 2.1 min on 16 vCPUs (Intel Xeon).", "Our DFT code, DD-RSH-CAM's screened stand-in single point with band energies (34 atoms, 32 k-points, bands at 2 k-points): 3.4 min on 16 vCPUs (AMD EPYC).", "Our DFT code, r²SCAN single point (34 atoms, 32 k-points): 22 s on 4 vCPUs (Intel Xeon Platinum 8259CL).", "Our DFT code, HSE06 single point with band energies (34 atoms, 32 k-points, bands at 2 k-points): 96 s on 16 vCPUs (AMD EPYC).", "Our DFT code, r²SCAN single point with band energies (34 atoms, 50 k-points, bands at 4 k-points): 31 s on 4 vCPUs (Intel Xeon Platinum 8124M).", "Our DFT code, r²SCAN DFPT Γ-point phonons, permittivity and Born charges with their ground state (34 atoms, 49 k-points, further k-points of its own for the field's response): 2.8 min on 16 vCPUs (AMD EPYC).", "pydefect, finite-size charge corrections, 42 runs: 2 to 4 s each on 4 vCPUs, summing to 1.7 min.", "Its runs, timed or not, include those on the perfect crystal, and the semilocal search for the defect's structures."]}}